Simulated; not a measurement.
{"formula": "CdTe", "space_group": "Pmmn", "property": "relaxed structure and formation energy", "method": {"name": "r²SCAN+rVV10", "program": "dft"}, "notes": ["A learned potential took the relaxation's first steps, and DFT finished it. No distortion of lower symmetry was looked for, except any that an order of spins or orbitals brings, so the crystal may be unstable against one.", "The values with spin–orbit coupling rest on a further run, with no atom moved. All the others leave it out.", "The hull is built from a list of measured and predicted phases of these elements, in the same method. Most of those were relaxed by a learned potential and then loosely by DFT, which in a few left the potential's cell as it was.", "A label such as Cd1 counts that element's sites, in the structure's order.", "The formation energy is relative to hcp Cd and trigonal Te.", "The gap in r²SCAN+rVV10 is typically 20 to 30% too narrow, by our tests.", "With spin–orbit coupling a gap in r²SCAN+rVV10 is usually too narrow, so it needn't be nearer the real one than the gap without."], "caution": "Some of these results are doubtful; see the notes after them.", "values": {"formation_energy_eV_per_atom": -0.429, "energy_above_hull_meV_per_atom": 87, "cohesive_energy_eV_per_atom": 2.35, "band_gap_eV": 1.33, "gap_is_direct": true, "least_direct_gap_eV": 1.33, "density_g_per_cm3": 5.81, "volume_Å3_per_atom": 34.31, "magnetic_order": "none", "formation_energy_with_spin_orbit_eV_per_atom": -0.422, "band_gap_with_spin_orbit_eV": 1.09, "least_direct_gap_with_spin_orbit_eV": 1.09, "dimensions_of_bonding": 3, "is_polar": false, "nearest_neighbours_Å": {"Cd–Te": 2.79}, "neighbours": {"Cd1": "4 Te (2 at 2.82 and 2 at 2.84 Å) [CdTe₄ tetrahedron, angles 105 to 126°]", "Cd2": "4 Te (1 at 2.79, 2 at 2.81 and 1 at 3.06 Å) [CdTe₄ tetrahedron, angles 102 to 119°]", "Te1": "4 Cd (2 at 2.79 and 2 at 2.82 Å)", "Te2": "4 Cd (2 at 2.81, 1 at 2.84 and 1 at 3.06 Å)"}, "shortest_distances_of_other_pairs_Å": {"Cd–Cd": 3.71}, "lowest_mixture_of_other_formulas": [{"formula": "CdTe2", "space_group": "Pa-3", "share_of_atoms": 0.75, "formation_energy_eV_per_atom": -0.306, "structure_is_by_analogy": true}, {"formula": "Cd", "share_of_atoms": 0.25}], "energy_above_that_mixture_meV_per_atom": -200}, "measured": ["Measured on CdTe (phase not stated): band gap 1.5 eV (rounded value).", "Measured on CdTe (F-43m): band gap 1.51 eV (single crystal, 300 K, optical absorption).", "Measured on CdTe (cubic, F-43m): band gap 1.45 eV.", "Measured on CdTe (β, F-43m): band gap 1.44 eV (300 K).", "Measured on CdTe (zincblende, F-43m): band gap 1.56 eV (300 K).", "Measured on CdTe (F-43m): band gap 1.5 eV (bulk).", "Measured on CdTe (ZnS type, F-43m): cohesive energy 99 kcal/mol (atomization enthalpy at 298 K, thermochemical cycle).", "Measured on CdTe (F-43m): cohesive energy 2.2 eV per atom.", "Measured on CdTe (F-43m): density 5.85 g/cm³ (300 K).", "Measured on CdTe (F-43m): density 5.9 g/cm³ (298 K).", "Measured on CdTe (F-43m): density 5.854 g/cm³ (single crystal, 293 K).", "Measured on CdTe (F-43m): formation enthalpy -102.6 kJ/mol (298 K).", "Measured on CdTe (zincblende, F-43m): formation enthalpy -22.1 kcal/mol.", "Measured on CdTe (F-43m): formation enthalpy -24 kcal/mol (300 K).", "Measured on CdTe (F-43m): volume 34.01 Å³/atom (diffraction)."], "structure": {"origin_choice": 2, "cell": {"a": 4.587, "b": 14.153, "c": 6.341}, "sites": [["Cd", "2a", 0.25, 0.25, 0.0302], ["Cd", "4e", 0.25, 0.6026, 0.5194], ["Te", "2b", 0.25, 0.75, 0.2276], ["Te", "4e", 0.25, 0.0717, 0.2343]], "relaxed_in": "r²SCAN+rVV10", "before_relaxation": {"source": "a calculated one from the Alexandria database", "space_group": "Pmmn", "origin_choice": 2, "cell": {"a": 4.672, "b": 14.454, "c": 7.007}, "sites": [["Cd", "2a", 0.25, 0.25, 0.087], ["Cd", "4e", 0.25, 0.6069, 0.4231], ["Te", "2b", 0.25, 0.75, 0.1467], ["Te", "4e", 0.25, 0.0946, 0.3416]]}}, "notes_on_the_results": {"notes": ["The crystal's relaxation moved far from the starting structure.", "Through its 4 Te, Cd1 shares corners with 12 Cd (Cd–Te–Cd 97 to 171°). Through its 4 Te, Cd2 shares edges with 2 Cd, and corners with 8 Cd (Cd–Te–Cd 97 to 171°).", "The crystal lies 87 meV per atom above another structure of this formula, a measured one (COD 9008840) in space group F-43m. That structure has a formation energy of −0.517 eV per atom and 34.7 Å³ per atom, and is listed with 2 atoms in its primitive cell. On its own mesh of k-points, that structure's gap is 1.2 eV in r²SCAN+rVV10.", "No moments survive from a start with parallel spins.", "The band gap is direct, at Γ."], "on_the_method": {"known_error": "On compounds with a large volume per atom in our tests, it missed measured formation enthalpies by 0.06 eV per atom and volumes by 1.7% on average. Its competing phases and elements may have used any of our builds. Put on one zero, their energies agreed within 0.13 meV per atom in nine of ten, but about one magnetic run in fifty ended in another state."}}, "run_times": {"relaxation_and_ground_state": ["The learned potential PET-MAD, first guess at the structure, which DFT may not use (12 atoms): 12 s on 4 vCPUs (AMD EPYC).", "r²SCAN+rVV10 single point, 3 runs (12 atoms): from 11 s (18 k-points) to 22 s (100 k-points) on 4 vCPUs (AMD EPYC), summing to 54 s.", "r²SCAN+rVV10 relaxation (12 atoms, 24 k-points, 11 steps): 16 s on 16 vCPUs (AMD EPYC).", "r²SCAN+rVV10 relaxation (12 atoms, 24 k-points, 2 steps): 14 s on 4 vCPUs (AMD EPYC).", "r²SCAN+rVV10 single point with band energies (12 atoms, 24 k-points, bands at 57 k-points): 11 s on 16 vCPUs (AMD EPYC).", "r²SCAN+rVV10 single point with band energies (12 atoms, 24 k-points, bands at 4 k-points): 12 s on 4 vCPUs (AMD EPYC).", "r²SCAN+rVV10+SOC single point with band energies, 2 runs (12 atoms, 18 k-points): 13 s (bands at 11 k-points) and 19 s (with a search for the band edges over many further k-points) on 16 vCPUs (AMD EPYC).", "Together these used 22 vCPU-minutes."]}}